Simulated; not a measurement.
{"series": "Guests making the same hops into vacancies of amorphous WSi₂, in which only the guest changes", "guest": "Mg", "host": "amorphous WSi₂", "what": "One Mg atom on a site of W, hopping into a vacancy of that site's element beside it. A real glass needn't diffuse by vacancies, which can close up, above all when it's warm.", "method": "Plane-wave PAW DFT in our DFT code, in neutral cells at the host's own lattice, with a Gaussian smearing of 0.1 eV and no vibrational terms. r²SCAN relaxed the atoms to about 0.025 eV/Å, and ran climbing-image elastic bands to 0.06, at the one k-point (¼, ¼, ¼) and without the program's default test that a top has only one unstable direction. Its energies are single points with a search for lower electronic states, on a shifted 2×2×2 mesh, with a smooth cutoff centred on 510 eV, and are extrapolated to no smearing. PBEsol and RPBE have the same structures, scaled to the host's volume in that functional, with no relaxation or search of their own, so a very low barrier can come out negative. They start from r²SCAN's state, or for a foreign guest from V to Ni afresh, with a moment on it.", "search": "The learned potential PET-MAD-S 1.6 tried 24 random vacancies, each with up to three of its nearest like atoms. 23 stayed open at both ends of a hop with a barrier, and each took its easiest such hop. r²SCAN ran 12 of them for the host's own atom, and these are among those that it confirmed. So they aren't a fair sample of all its sites, and probably favour that atom over a guest. A guest starts from that atom's band. The potential also relaxed three bowed paths for it, and r²SCAN ran the lowest that went another way, if that was about as low. Other neighbours' hops, and the vacancy's way back round the guest, weren't tried.", "definitions": "The substitution energy is that of exchanging a host atom for the guest, with both elements as reservoirs. It and the binding count from any lower state to which the host relaxed once its atom was put back (host_settled_by_eV). A vacancy's formation energy is against its own element too. The binding is positive where the guest makes the vacancy cheaper to form. The barrier is the path's top over its start. The activation over the host's own atom is the guest's barrier, less that atom's on the same hop and less the binding. An element's reference is its crystal, relaxed in each functional: hexagonal close-packed Mg; body-centred cubic W. A rate is (kT/h) exp(−barrier/kT), with that prefactor assumed, for a guest that is already at the start. It ignores the hop back, and so is no rate of diffusion. Neighbours lie within 0.45 Å of the sum of the two covalent radii. Charges and volumes are Bader's, and are null where the program warned of unstable basins at or beside the guest, and for Be, whose charges proved erratic. Moments are Hirshfeld's, and in a host that is otherwise no magnet a small one on the cell alone may be an artefact. atoms_near lists those within 3.6 Å of the guest, by their x, y and z from it in Å. band is at the one k-point, and gives each image's distance of the guest from its start in Å, and its energy in eV. Of the other bands, an unfinished one was usually stopped as too high, so its top is no saddle, and one to no well ends under 0.05 eV below its top. band's_warnings are the program's own codes. estimated_change_at_a_relaxed_volume_eV comes from the pressures and the bulk modulus, and isn't included in any value.", "lab_check": "This sort of host hasn't been checked. In metallic glasses, changes between guests in the main method's mean activation over the host's own atom missed those in measured activation energies of diffusion by 105% of their size.", "known_errors": "Sites differ, and one guest's barriers in one host scatter by a median 60% of their mean. A missed path leaves a barrier too high. Twice as many bowed paths from another seed moved 48 barriers by a mean of 0.000 eV (0.0% of their mean size). Going from the one k-point to the mesh moved 1309 barriers of voids and vacancies by a mean of 0.05 eV (5% of their mean size), and a 3×3×3 mesh then moved 16 voids' barriers by a mean of 0.02 eV (1% of their mean size). VASP's r²SCAN, on the same structures, differed from 23 barriers by a mean of 0.005 eV (0.5% of their mean size). The test of a top's order left 13 voids' barriers unchanged, 12 of them in metallic glasses. Three more, in trial cells of nitrides, gave no comparison, as the repeat found a lower start. No larger cell was tried.", "the_host": {"cells": "3 periodic cells with no surface, chosen from four or five for a low energy and no strong Bragg peak, though so small a cell can be partly ordered or demixed. Learned potentials quenched them from the melt (NEP89, under 1 GPa, at about 2 and 10 K/ps). The learned PET-MAD-S 1.6 annealed each briefly and kept whichever of 580 or more local disturbances, swaps of unlike atoms among them, lowered it, and r²SCAN relaxed it to about zero stress. Such a glass can still settle further, and a deposited film can be more porous, less pure or crystalline.", "atoms_in_a_cell": {"Si": 72, "W": 36}, "in_r²SCAN_without_spin": {"density_g_cm3": 9.02, "one_cell's_rough_bulk_modulus_GPa": 180, "states_at_the_Fermi_level_per_eV_and_atom": 0.32, "mean_Bader_charges_e": {"Si": -0.1, "W": 0.2}}}, "over_the_hops": {"on_W_sites": {"substitution_energy_eV": {"count": 4, "mean": {"r²SCAN": 1.3, "PBEsol": 1.29}, "r²SCAN's_range": [0.43, 2.35], "r²SCAN's_standard_error": 0.43, "methods'_agreement_beyond_0.05_eV": {"on_each_member's_sign": {"agree": 4, "disagree": 0}, "on_each_pair's_order": {"agree": 6, "disagree": 0}}}, "binding_to_the_vacancy_eV": {"count": 3, "mean": {"r²SCAN": 0.5, "PBEsol": 0.28, "RPBE": 0.33}, "r²SCAN's_range": [0.32, 0.71], "r²SCAN's_standard_error": 0.12, "methods'_agreement_beyond_0.05_eV": {"on_each_member's_sign": {"agree": 2, "disagree": 1}, "on_each_pair's_order": {"agree": 3, "disagree": 0}}}, "barrier_eV": {"count": 3, "mean": {"r²SCAN": 0.83, "PBEsol": 0.7, "RPBE": 0.73}, "r²SCAN's_range": [0.74, 0.96], "r²SCAN's_standard_error": 0.07, "methods'_agreement_beyond_0.05_eV": {"on_each_member's_sign": {"agree": 3, "disagree": 0}, "on_each_pair's_order": {"agree": 0, "disagree": 0, "too_close_to_tell": 3}}}, "activation_over_the_host's_own_atom_eV": {"count": 2, "mean": {"r²SCAN": -2.08, "PBEsol": -1.95, "RPBE": -1.88}, "r²SCAN's_range": [-2.48, -1.68], "r²SCAN's_standard_error": 0.4, "methods'_agreement_beyond_0.05_eV": {"on_each_member's_sign": {"agree": 2, "disagree": 0}, "on_each_pair's_order": {"agree": 1, "disagree": 0}}}}}, "hops": [{"hop": 1, "cell": 1, "between_sites_of": "W", "no_binding": "Beside the vacancy the guest led to an arrangement that is lower for the host's own atom too, and that gain would count as binding.", "doubts": ["Some of these results are doubtful; see the notes after them."], "barrier_eV": {"r²SCAN": 0.74, "PBEsol": 0.69, "RPBE": 0.74}, "end_over_start_eV": {"r²SCAN": -0.21, "PBEsol": -0.3, "RPBE": -0.15}, "substitution_energy_eV": {"r²SCAN": 2.35, "PBEsol": 2.24, "RPBE": 2.11}, "barrier_of_the_host's_own_atom_eV": {"r²SCAN": 3.1, "PBEsol": 2.87, "RPBE": 2.85}, "vacancy's_formation_energy_with_no_guest_eV": {"PBEsol": 0.67, "RPBE": 0.39}, "log10_of_the_hop's_rate_per_s": {"100 °C": {"r²SCAN": 2.9, "PBEsol": 3.6, "RPBE": 2.8, "spread": 0.8}, "400 °C": {"r²SCAN": 7.6, "PBEsol": 8.0, "RPBE": 7.6, "spread": 0.4}}, "in_r²SCAN": {"with_no_vacancy": {"distance_from_the_site_Å": 0.1, "neighbours": {"Si": {"count": 9, "shortest_Å": 2.6, "mean_Å": 2.7}, "W": {"count": 2, "shortest_Å": 2.85, "mean_Å": 3.1}}, "charge_e": 1.6, "volume_Å³": 5.1, "moment_μB": 0.0}, "at_the_start": {"neighbours": {"Si": {"count": 8, "shortest_Å": 2.61, "mean_Å": 2.7}}, "charge_e": 1.58, "volume_Å³": 5.7, "moment_μB": 0.0, "atoms_near": "Si 2.06 1.00 1.25; Si -0.51 0.49 -2.56; Si 1.04 -2.25 1.03; Si -1.43 1.68 1.55; Si -0.72 -2.47 -0.88; Si 0.57 2.33 -1.33; Si -2.49 0.60 -1.00; Si -1.64 -1.20 1.88; Si 2.46 0.72 -1.62; W -3.09 -1.69 -0.02"}, "at_the_top": {"neighbours": {"Si": {"count": 8, "shortest_Å": 2.59, "mean_Å": 2.66}, "W": {"count": 1, "shortest_Å": 3.41, "mean_Å": 3.41}}, "charge_e": 1.59, "volume_Å³": 5.4, "moment_μB": 0.0, "atoms_near": "Si 1.17 -1.72 1.55; Si 2.14 0.85 1.24; Si -0.45 0.37 -2.55; Si -1.38 1.61 1.59; Si -2.42 0.61 -0.97; Si 0.78 2.14 -1.41; Si -0.67 -2.49 -0.78; Si -1.51 -1.22 1.95; Si 2.68 0.66 -1.64; W -2.96 -1.69 0.05"}, "moving_most_across_the_top": "Si, 2.6 Å from the guest", "at_the_end": {"neighbours": {"Si": {"count": 6, "shortest_Å": 2.61, "mean_Å": 2.75}, "W": {"count": 2, "shortest_Å": 2.97, "mean_Å": 3.11}}, "charge_e": 1.61, "volume_Å³": 6.1, "moment_μB": 0.0}, "jump_Å": 2.35, "neighbours_left_behind": 7, "other_atoms_that_moved_over_1_Å": ["Si 2.1", "Si 1.4", "Si 1.2", "Si 1.1"], "band": [[0.0, 0.0], [0.0, 0.12], [0.1, 0.72], [0.1, 0.65], [0.2, 0.62], [0.5, 0.29], [0.9, -0.07], [1.8, -0.37], [1.9, -0.25], [2.0, 0.17], [2.4, -0.15]], "band's_warnings": ["neb_end_point"], "moved_with_spin": false, "rise_in_the_cell's_pressure_from_start_to_top_GPa": -0.21, "estimated_change_at_a_relaxed_volume_eV": {"barrier": 0.01}}, "notes_on_the_results": {"doubts": ["The motion across the top is chiefly that of other atoms, so the barrier of the hopping atom's own step may differ."]}}, {"hop": 2, "cell": 1, "between_sites_of": "W", "barrier_eV": {"r²SCAN": 0.96, "PBEsol": 0.74, "RPBE": 0.72}, "end_over_start_eV": {"r²SCAN": -0.25, "RPBE": -0.36}, "substitution_energy_eV": {"r²SCAN": 0.79, "PBEsol": 0.76, "RPBE": 0.71}, "binding_to_the_vacancy_eV": {"r²SCAN": 0.32, "PBEsol": -0.13, "RPBE": 0.01}, "activation_over_the_host's_own_atom_eV": {"r²SCAN": -1.68, "PBEsol": -1.56, "RPBE": -1.52}, "barrier_of_the_host's_own_atom_eV": {"r²SCAN": 2.32, "PBEsol": 2.43, "RPBE": 2.23}, "vacancy's_formation_energy_with_no_guest_eV": {"r²SCAN": 2.34, "PBEsol": 2.19, "RPBE": 1.98}, "log10_of_the_hop's_rate_per_s": {"100 °C": {"r²SCAN": -0.1, "PBEsol": 2.9, "RPBE": 3.1, "spread": 3.2}, "400 °C": {"r²SCAN": 5.9, "PBEsol": 7.6, "RPBE": 7.7, "spread": 1.8}}, "in_r²SCAN": {"with_no_vacancy": {"distance_from_the_site_Å": 0.2, "neighbours": {"Si": {"count": 8, "shortest_Å": 2.54, "mean_Å": 2.71}, "W": {"count": 5, "shortest_Å": 2.71, "mean_Å": 2.91}}, "charge_e": 1.61, "volume_Å³": 4.8, "moment_μB": 0.0}, "at_the_start": {"neighbours": {"Si": {"count": 7, "shortest_Å": 2.58, "mean_Å": 2.76}, "W": {"count": 4, "shortest_Å": 2.81, "mean_Å": 2.95}}, "charge_e": 1.6, "volume_Å³": 5.3, "moment_μB": 0.0, "atoms_near": "Si -0.67 2.03 -1.45; Si -0.12 -1.49 2.11; Si -1.51 -1.14 -1.82; W 2.23 -1.33 1.06; W 1.02 1.08 2.39; Si -1.08 2.36 1.13; Si 1.84 -1.72 -1.32; Si 1.86 1.34 -1.76; Si 1.39 2.57 0.23; Si -2.65 -1.23 0.57; W -2.80 1.02 -0.49; W -1.98 0.32 2.42; Si -0.22 0.13 -3.59"}, "at_the_top": {"neighbours": {"Si": {"count": 4, "shortest_Å": 2.47, "mean_Å": 2.58}, "W": {"count": 2, "shortest_Å": 2.8, "mean_Å": 3.08}}, "charge_e": 1.59, "volume_Å³": 6.3, "moment_μB": 0.0, "atoms_near": "Si -1.18 0.75 -2.03; Si 0.23 -0.26 2.48; Si 2.25 -0.67 -1.24; Si -2.56 -0.07 0.78; W 2.50 -0.28 1.24; Si 0.64 -1.09 -2.90; Si -0.34 3.06 -1.18; W -2.55 2.17 -0.28; Si -2.74 -1.76 -0.91; W -1.77 1.41 2.67; Si 2.08 2.38 -1.56; W 1.28 2.13 2.55; Si -0.46 -2.89 2.04"}, "moving_most_across_the_top": "the guest", "at_the_end": {"neighbours": {"Si": {"count": 10, "shortest_Å": 2.54, "mean_Å": 2.77}, "W": {"count": 1, "shortest_Å": 3.13, "mean_Å": 3.13}}, "charge_e": 1.61, "volume_Å³": 5.3, "moment_μB": 0.0}, "jump_Å": 2.74, "neighbours_left_behind": 7, "other_atoms_that_moved_over_1_Å": ["Si 1.0"], "band": [[0.0, 0.0], [0.0, 0.08], [0.0, 0.25], [0.1, 0.36], [0.5], [1.1, 0.9], [1.8, 0.52], [2.4, -0.07], [2.6, -0.23], [2.7, -0.25], [2.7, -0.33]], "moved_with_spin": false, "rise_in_the_cell's_pressure_from_start_to_top_GPa": -0.08, "estimated_change_at_a_relaxed_volume_eV": {"barrier": 0.0}}}, {"hop": 3, "cell": 2, "between_sites_of": "W", "no_barrier": "From both sites the guest relaxed to within 1 Å of one place, so it makes no hop between them.", "substitution_energy_eV": {"r²SCAN": 0.43, "PBEsol": 0.51, "RPBE": 0.45}, "binding_to_the_vacancy_eV": {"r²SCAN": 0.47, "PBEsol": 0.44, "RPBE": 0.42}, "barrier_of_the_host's_own_atom_eV": {"r²SCAN": 1.42, "PBEsol": 1.6, "RPBE": 1.46}, "vacancy's_formation_energy_with_no_guest_eV": {"PBEsol": 1.51, "RPBE": 1.26}, "in_r²SCAN": {"with_no_vacancy": {"distance_from_the_site_Å": 0.2, "neighbours": {"Si": {"count": 6, "shortest_Å": 2.52, "mean_Å": 2.66}, "W": {"count": 6, "shortest_Å": 2.76, "mean_Å": 3.1}}, "charge_e": 1.62, "volume_Å³": 5.1, "moment_μB": 0.0}, "at_the_start": {"neighbours": {"Si": {"count": 5, "shortest_Å": 2.67, "mean_Å": 2.74}, "W": {"count": 4, "shortest_Å": 2.99, "mean_Å": 3.23}}, "charge_e": 1.59, "volume_Å³": 6.6, "moment_μB": 0.0, "atoms_near": "Si 0.68 0.46 -2.54; Si -0.89 -2.43 0.81; Si -2.63 0.62 -0.47; Si -0.46 0.17 2.70; Si -0.98 2.59 0.54; W 1.09 2.15 1.78; Si 2.78 0.53 1.06; W -2.62 -0.62 1.66; W -1.82 -0.04 -2.80; W -2.56 -1.97 -1.16"}}}, {"hop": 4, "cell": 3, "between_sites_of": "W", "barrier_eV": {"r²SCAN": 0.79, "PBEsol": 0.68, "RPBE": 0.71}, "end_over_start_eV": {"r²SCAN": 0.17, "PBEsol": 0.18, "RPBE": 0.21}, "substitution_energy_eV": {"r²SCAN": 1.65, "PBEsol": 1.65, "RPBE": 1.48}, "binding_to_the_vacancy_eV": {"r²SCAN": 0.71, "PBEsol": 0.54, "RPBE": 0.55}, "activation_over_the_host's_own_atom_eV": {"r²SCAN": -2.48, "PBEsol": -2.34, "RPBE": -2.24}, "barrier_of_the_host's_own_atom_eV": {"r²SCAN": 2.56, "PBEsol": 2.48, "RPBE": 2.4}, "vacancy's_formation_energy_with_no_guest_eV": {"r²SCAN": 1.39, "PBEsol": 1.53, "RPBE": 1.28}, "log10_of_the_hop's_rate_per_s": {"100 °C": {"r²SCAN": 2.2, "PBEsol": 3.7, "RPBE": 3.2, "spread": 1.5}, "400 °C": {"r²SCAN": 7.2, "PBEsol": 8.0, "RPBE": 7.8, "spread": 0.8}}, "in_r²SCAN": {"with_no_vacancy": {"distance_from_the_site_Å": 0.5, "neighbours": {"Si": {"count": 8, "shortest_Å": 2.66, "mean_Å": 2.75}, "W": {"count": 3, "shortest_Å": 2.85, "mean_Å": 3.05}}, "charge_e": 1.62, "volume_Å³": 5.3, "moment_μB": 0.0}, "at_the_start": {"neighbours": {"Si": {"count": 8, "shortest_Å": 2.5, "mean_Å": 2.74}, "W": {"count": 3, "shortest_Å": 2.94, "mean_Å": 3.21}}, "charge_e": 1.62, "volume_Å³": 5.5, "moment_μB": 0.0, "atoms_near": "Si -2.28 -0.07 -1.02; Si 1.78 -1.75 0.66; Si 1.21 0.79 2.22; Si -1.22 2.17 -1.02; Si 1.70 1.15 -1.87; Si -2.55 -0.41 1.30; Si -0.20 -2.83 -0.68; W 2.89 0.49 0.28; Si 0.95 -1.02 -2.60; Si -0.99 0.46 2.98; W 1.04 3.04 -0.18; Si -0.91 -2.92 1.56; W -1.45 -1.74 -2.61"}, "at_the_top": {"neighbours": {"Si": {"count": 6, "shortest_Å": 2.46, "mean_Å": 2.66}, "W": {"count": 2, "shortest_Å": 2.86, "mean_Å": 3.13}}, "charge_e": null, "moment_μB": 0.0, "atoms_near": "Si 1.59 -0.62 1.77; Si -0.69 1.25 -2.12; Si -1.50 -1.09 -1.85; Si -2.14 -1.55 0.37; Si 2.00 1.52 1.24; Si -0.71 -1.03 2.55; W 1.57 2.10 -1.14; Si 1.87 -0.04 -2.49; Si -2.83 0.54 1.54; Si -0.69 3.18 -0.52; Si -0.89 1.44 2.86; W 3.35 -0.44 -0.42; Si 2.23 -2.71 -0.19"}, "moving_most_across_the_top": "the guest", "at_the_end": {"neighbours": {"Si": {"count": 9, "shortest_Å": 2.58, "mean_Å": 2.7}, "W": {"count": 2, "shortest_Å": 3.01, "mean_Å": 3.04}}, "charge_e": 1.64, "volume_Å³": 5.1, "moment_μB": 0.0}, "jump_Å": 2.61, "neighbours_left_behind": 6, "other_atoms_that_moved_over_1_Å": ["Si 1.2"], "band": [[0.0, 0.0], [0.1, 0.02], [0.1, 0.19], [0.2, 0.29], [0.7, 0.37], [1.1, 0.49], [1.6], [2.0, 0.42], [2.2, 0.3], [2.5, 0.02], [2.6, 0.01]], "moved_with_spin": false, "rise_in_the_cell's_pressure_from_start_to_top_GPa": 0.05, "estimated_change_at_a_relaxed_volume_eV": {"barrier": 0.0}}}], "run_times": ["r²SCAN relaxations and elastic bands in our DFT code, for a hop into a vacancy, 4 runs (107 atoms): 31 to 55 s each on one H200.", "searches for lower electronic states, and single points in r²SCAN, PBEsol and RPBE, in our DFT code, 6 runs (107 to 108 atoms): 21 to 77 s each on one H200.", "a search for paths on the learned potential PET-MAD-S 1.6, 4 runs (107 atoms): 409 to 619 s each on 4 vCPUs (AMD EPYC, Intel Xeon).", "r²SCAN relaxations and elastic bands in our DFT code, for a hop into a vacancy, 4 runs (107 atoms): 16 to 45 s each on one H100.", "searches for lower electronic states, and single points in r²SCAN, PBEsol and RPBE, in our DFT code, 9 runs (107 to 108 atoms): 25 to 64 s each on one H100.", "r²SCAN relaxations in our DFT code, of a guest on the host's site, 4 runs (108 atoms): 100 to 352 s each on 8 vCPUs (Intel Xeon).", "r²SCAN relaxation of an element's crystal in our DFT code, 2 runs (1 to 2 atoms): 7 to 9 s each on 8 vCPUs (AMD EPYC).", "PBEsol relaxation of an element's crystal in our DFT code, 2 runs (1 to 2 atoms): 6 to 7 s each on 8 vCPUs (AMD EPYC).", "RPBE relaxation of an element's crystal in our DFT code, 2 runs (1 to 2 atoms): 7 to 8 s each on 8 vCPUs (AMD EPYC)."]}